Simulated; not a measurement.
{"formula": "C7H10CuO10", "space_group": "P-1", "property": "orbital make-up of the electronic states", "method": {"name": "r²SCAN+rVV10, with Löwdin's projections of the states", "program": "our DFT code", "known_error": "In our tests on 61 crystals, our DFT code and VASP agreed within 0.05 eV on a centre and 1 point on a share nine times in ten, but another choice of orbitals often changes a share by 10 to 60% of itself, and typically moves a centre by 0.1 eV, or by 0.3 for an early metal's d and 0.7 for a metal's p."}, "notes": ["Our DFT code projects the states on free atoms' orbitals, made orthogonal by Löwdin's method, and our own script averages over energy, so counts and shares are approximate.", "A shell's centre is the mean energy of the middle 80% of its filled states, over all its element's atoms, and its marks are the means around their 10% and 90% points. Its count includes its share of the bonds, so a formally empty shell has one too.", "What a shell has below the lowest energy that is counted, as in the 2s bands of N, O and F, is left out, so its count can be short.", "Energies are from the valence-band top, and states are counted down to −12 eV. A shell may have gaps between its marks, so its centre is a mean and needn't be a level. Weight in a distant band can pull a mark far out, and the centre too.", "The shares of the highest filled and the lowest empty state are means over any states that are degenerate with them. Those within 0.3 eV can differ, since a flatter band nearby can outweigh that state.", "The rest of the states lies in shells that aren't named, such as most elements' outer s, or in no orbital, as between the atoms. Most metals' empty p shells aren't projected on, so their neighbours' counts and shares take in part of that weight.", "The remaining notes are on the crystal's structure and ground state.", "r²SCAN binds monovalent Cu in oxides too weakly against divalent Cu and the metal, by about 0.1 eV for each Cu atom in our test against measurement. So it makes Cu₂O unstable against CuO and Cu, though the real one is stable.", "Without a U, the gap in r²SCAN+rVV10 of a compound with moments on an open d shell can be several times too narrow.", "r²SCAN+rVV10 can choose the wrong magnetic order, or give one to a crystal that really has none."], "caution": "The crystal's structure or ground state is in some doubt; see the notes after the results.", "structure": {"cell": {"a": 4.849, "b": 9.823, "c": 10.321, "alpha": 94.31, "beta": 96.29, "gamma": 97.49}, "sites": [["Cu", "1a", 0, 0, 0], ["Cu", "1f", 0.5, 0, 0.5], ["H", "2i", 0.049, 0.2103, 0.1901], ["H", "2i", 0.0943, 0.0552, 0.6247], ["H", "2i", 0.1574, 0.4524, 0.3759], ["H", "2i", 0.2039, 0.928, 0.691], ["H", "2i", 0.2443, 0.9231, 0.2051], ["H", "2i", 0.2345, 0.5439, 0.9066], ["H", "2i", 0.2327, 0.22, 0.4885], ["H", "2i", 0.2774, 0.7941, 0.8312], ["H", "2i", 0.4091, 0.2127, 0.3673], ["H", "2i", 0.4584, 0.9268, 0.1033], ["C", "2i", 0.1245, 0.7292, 0.3717], ["C", "2i", 0.1935, 0.2684, 0.9263], ["C", "2i", 0.2942, 0.5021, 0.3117], ["C", "2i", 0.3045, 0.6396, 0.3041], ["C", "2i", 0.3684, 0.4953, 0.8452], ["C", "2i", 0.3712, 0.3577, 0.8452], ["C", "2i", 0.4563, 0.4252, 0.2328], ["O", "2i", 0.0241, 0.3227, 0.5492], ["O", "2i", 0.01, 0.3208, 0.9766], ["O", "2i", 0.1275, 0.8514, 0.8185], ["O", "2i", 0.1343, 0.851, 0.3376], ["O", "2i", 0.2215, 0.9843, 0.6154], ["O", "2i", 0.2518, 0.1452, 0.9334], ["O", "2i", 0.3075, 0.9752, 0.133], ["O", "2i", 0.3865, 0.1763, 0.4525], ["O", "2i", 0.443, 0.2955, 0.2291], ["O", "2i", 0.4691, 0.7098, 0.228]], "relaxed_in": "r²SCAN+rVV10", "starting_structure": "a measured one from the Crystallography Open Database"}, "values": {"filled_shells": {"Cu 3d": {"electrons_per_atom": 9.2, "centre_eV": -1.93, "lower_mark_eV": -4.6, "upper_mark_eV": -0.6}, "H 1s": {"electrons_per_atom": 0.4, "centre_eV": -7.29, "lower_mark_eV": -8.8, "upper_mark_eV": -4.3}, "C 2p": {"electrons_per_atom": 2.1, "centre_eV": -5.56, "lower_mark_eV": -9.1, "upper_mark_eV": -1.6}, "O 2p": {"electrons_per_atom": 4.7, "centre_eV": -4.27, "lower_mark_eV": -8.2, "upper_mark_eV": -1.2}}, "shares_within_0.3_eV_of_the_valence_band_top_percent": {"Cu 3d": 63, "O 2p": 31, "C 2p": 1, "the rest": 4}, "shares_within_0.3_eV_of_the_conduction_band_bottom_percent": {"Cu 3d": 68, "O 2p": 24, "C 2p": 2, "H 1s": 1, "the rest": 6}, "shares_of_the_highest_filled_state_percent": {"Cu 3d": 69, "O 2p": 26, "C 2p": 1, "the rest": 4}, "shares_of_the_lowest_empty_state_percent": {"Cu 3d": 69, "O 2p": 21, "C 2p": 1, "H 1s": 1, "the rest": 7}, "other_spins_edge_below_the_valence_band_top_eV": 0.26, "other_spins_edge_above_the_conduction_band_bottom_eV": 0.63, "top_and_bottom_have_opposite_spins": false}, "ground_state": {"method": "r²SCAN+rVV10", "program": "our DFT code", "energy_above_hull_meV_per_atom": 136, "magnetic_order": "ferromagnetic", "kind_of_order_is_decided_in_this_method": false}, "notes_on_the_results": {"notes": ["The remaining notes are on the crystal's structure and ground state.", "Its volume ends 5% smaller than in the measured structure from which it began. The calculation leaves out thermal and zero-point expansion.", "The magnetic order is undecided, since the lowest states are too close to rank with confidence."]}, "run_times": {"this_property": ["Our DFT code, r²SCAN+rVV10 single point with density of states (56 atoms, 54 k-points, 432-point k-mesh for the density of states, spin-polarised): 21 min on 16 vCPUs (Intel Xeon)."]}}